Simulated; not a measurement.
{"formula": "Ho3Ni6Si2", "space_group": "Im-3m", "property": "Bader charges", "method": {"name": "r²SCAN, with Bader's analysis of the density", "program": "our DFT code", "known_error": "In our tests on ten compounds of lanthanides with 4f in the core, our DFT code's charge on the lanthanide was 0.03 to 0.08 e higher than VASP's, and no other element's differed by more."}, "notes": ["A Bader charge is not an oxidation state: in a salt it's usually smaller, and in an alloy it also counts how the atoms share the space.", "Our own script averages the atoms' charges, and gives any maximum of the density on a bond between two like atoms of a non-metal or metalloid to those atoms.", "Electrons between the atoms, as in an electride, count as an atom's unless the density has a maximum there.", "The remaining notes are on the crystal's structure and ground state.", "Ho is calculated as trivalent, with its 4f electrons held in the core, so their moment and levels are left out. Its PAW file is pslibrary's, regenerated with an added f projector that was set by agreement with VASP."], "values": {"mean_charges_e": {"Ho": 1.39, "Ni": -0.53, "Si": -0.42}, "mean_basin_volumes_Å3": {"Ho": 16.2, "Ni": 13.4, "Si": 16.4}, "electrons_outside_the_atoms_per_formula_unit": 0.17}, "structure": {"cell": {"a": 8.674}, "sites": [["Ho", "12e", 0.2873, 0, 0], ["Ni", "24h", 0, 0.3302, 0.3302], ["Si", "8c", 0.25, 0.25, 0.25]], "relaxed_in": "r²SCAN", "starting_structure": "a calculated one from the Materials Project"}, "ground_state": {"method": "r²SCAN", "program": "our DFT code", "energy_above_hull_meV_per_atom": 0, "magnetic_order_without_4f_moments": "none"}, "notes_on_the_results": {"notes": ["The density has maxima away from the nuclei, whose 0.17 electrons per formula unit belong to no atom."]}, "run_times": {"this_property": ["Our DFT code, r²SCAN single point with Bader charges (22 atoms, 7×7×7 k-mesh): 67 s on 4 vCPUs (AMD EPYC)."]}}